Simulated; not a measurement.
{"formula": "U2TiSe6", "space_group": "C2/m", "property": "band gap", "method": {"name": "HSE06, without phonons or spin–orbit coupling", "program": "dft", "known_error": "In our tests HSE06 gave no result for about one crystal in 500."}, "notes": ["The remaining notes are on the crystal's structure and ground state.", "A partly filled 5f shell has several states in r²SCAN, and a calculation can end in one that is up to 0.1 eV per atom above the lowest, with another gap and another ranking of the magnetic orders.", "The ground state's moments on uranium are the spins alone, without the orbital moments that spin–orbit coupling brings. The real moments on uranium, and their order, may be quite different, or they may vanish.", "r²SCAN puts the filled 5f levels of uranium too high and the empty ones too low, which can close a gap.", "Without a U, r²SCAN+rVV10 can turn an insulating sulfide or selenide with moments into a metal, as r²SCAN did GaV₄S₈ in our tests, though most such metals had no gap in HSE06 either.", "r²SCAN+rVV10 can give a metal moments that are too large, or that the real one lacks, and can choose the wrong order."], "caution": "The crystal's structure or ground state is in some doubt; see the notes after the results.", "structure": {"cell": {"a": 14.075, "b": 3.992, "c": 9.171, "beta": 102.64}, "sites": [["U", "4i", 0.3402, 0, 0.6793], ["Ti", "2a", 0, 0, 0], ["Se", "4i", 0.018, 0, 0.2845], ["Se", "4i", 0.3046, 0, 0.3621], ["Se", "4i", 0.3736, 0, 0.9865]], "relaxed_in": "r²SCAN+rVV10", "starting_structure": "a calculated one from the Alexandria database"}, "values": {"band_gap_eV": null}, "ground_state": {"method": "r²SCAN+rVV10", "program": "dft", "energy_above_hull_meV_per_atom": 94, "band_gap_eV": 0.0, "band_gap_with_spin_orbit_eV": 0.0, "magnetic_order": "antiferromagnetic", "kind_of_order_is_decided_in_this_method": false}, "notes_on_the_results": {"notes": ["HSE06 gave no result. The run of HSE06 didn't finish.", "The remaining notes are on the crystal's structure and ground state.", "The magnetic order is undecided, since the lowest states are too close to rank with confidence."]}, "run_times": {"this_property": ["HSE06 single point with band energies, unfinished, 3 runs (18 atoms, 48 k-points, bands at 6 k-points, spin-polarised): 10 h each on 32 vCPUs (Intel Xeon), summing to 30 h.", "PBEsol+U single point, with its SCF unconverged (18 atoms, 5 k-points, spin-polarised): 10 min on 4 vCPUs (Intel Xeon).", "PBEsol+U single point, 3 runs (18 atoms, 5 k-points, spin-polarised): 23 s to 6.6 min each on 4 vCPUs (Intel Xeon), summing to 9.8 min.", "PBEsol+U search for the lowest filling of the orbitals (18 atoms, 5 k-points, spin-polarised, light settings): 9.6 min on 4 vCPUs (Intel Xeon).", "HSE06 single point with band energies, with its SCF unconverged, 2 runs (18 atoms, 48 k-points, bands at 6 k-points, spin-polarised): 8.4 to 13 min each on 32 vCPUs (Intel Xeon).", "Together these used 973 vCPU-hours."]}}